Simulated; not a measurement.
{"formula": "PdAu5Bi4", "space_group": "I4", "property": "electric field gradients and quadrupole couplings", "method": {"name": "r²SCAN", "program": "our DFT code", "known_error": "These runs use's own PAW data, which differ from the ground state's."}, "notes": ["Spin–orbit coupling is left out, which can move the gradients at and beside Au and Bi. In our tests it moved some heavy elements' by next to nothing, and Bi's in Bi₂Se₃ by over half."], "caution": "Some of these results are doubtful; see the notes after them.", "structure": {"cell": {"a": 8.721, "c": 6.026}, "sites": [["Pd", "2a", 0, 0, 0], ["Au", "2a", 0, 0, 0.4736], ["Au", "8c", 0.0778, 0.7472, 0.7314], ["Bi", "8c", 0.0583, 0.7079, 0.2215]], "relaxed_in": "r²SCAN", "starting_structure": "a calculated one from the Alexandria database"}, "values": {"sites": {"Pd": {"Vzz_1e21_V_per_m2": -5.13, "asymmetry": 0.0, "isotope": "105Pd", "quadrupole_coupling_size_MHz": 81.9, "highest_NQR_line_MHz": 24.6}, "Au1": {"Vzz_1e21_V_per_m2": -14.8, "asymmetry": 0.0, "isotope": "197Au", "quadrupole_coupling_size_MHz": 196, "highest_NQR_line_MHz": 97.8}, "Au2": {"Vzz_1e21_V_per_m2": -13.6, "asymmetry": 0.88, "isotope": "197Au", "quadrupole_coupling_size_MHz": 180, "highest_NQR_line_MHz": 101}, "Bi": {"Vzz_1e21_V_per_m2": 13.4, "asymmetry": 0.25, "Vzz_axis": "towards a neighbouring Au", "isotope": "209Bi", "quadrupole_coupling_size_MHz": 136, "highest_NQR_line_MHz": 22.6}}}, "ground_state": {"method": "r²SCAN", "program": "our DFT code", "energy_above_hull_meV_per_atom": 47, "magnetic_order": "none"}, "notes_on_the_results": {"notes": ["The gradients are for atoms at rest. Vzz is the tensor's principal value of largest size. A coupling is the size of eQVzz/h, for the isotope's tabulated quadrupole moment Q (Stone, IAEA, INDC(NDS)-0833, 2021, and for Bi arXiv:2503.19488). A site's number counts its element's sites in the structure's order.", "By Löwdin's projections in our DFT code, Bi's p orbital along the axis of Vzz holds 1.04 electrons, and the two across it 1.08 each on average. These counts move charge from anions to cations, so they compare only between sites with like neighbours, and to about 0.03 electron. In our tests an imbalance of under 0.2 electron followed the gradient poorly.", "The gradient at Pd is what is left of large parts that cancel. In our repeats of gradients over 0.3 × 10²¹ V/m² that passed our other checks, our DFT code's and VASP's sizes differed by over a quarter at 3 of 36 sites of Pd.", "The gradient at Au1 and Au2 is less sure than the known error says. Those of linear gold(I) were 11 to 38% too small, and those of square-planar gold(III) up to 1.9 mm/s off, most of all where the measured one is near zero.", "At Pd, Au1 and Au2, a coarser mesh of k-points may change the gradient by up to a quarter, or by 0.04 × 10²¹ V/m² where it is small.", "Where the asymmetry is near 1, Vzz's sign and axis say little."]}, "run_times": {"this_property": ["Our DFT code, r²SCAN single point with electric field gradients (10 atoms, 2,048 k-points): 76 s on 16 vCPUs (Intel Xeon).", "Our DFT code, r²SCAN single point with electric field gradients on a coarser k-mesh as a check (10 atoms, 864 k-points): 3.9 min on 4 vCPUs (Intel Xeon).", "Our DFT code, r²SCAN single point (10 atoms, 384 k-points): 76 s on 4 vCPUs (Intel Xeon).", "Together these used 41 vCPU-minutes."]}}